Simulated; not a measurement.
{"formula": "Gd2O2Se", "space_group": "P-3m1", "property": "dielectric response", "method": {"name": "r²SCAN finite displacements for the vibrations and the Born charges, by forces and Berry phases, and HSE06 perturbation theory for the electronic permittivity, at 0 K, in its magnetic order and averaged over that order's domains", "program": "dft", "known_error": "In our tests of this method on magnetic insulators in which HSE06 gave a value, most of them with a U, the electronic permittivity was typically 5% from the measured one (12 crystals, whose mean errors reached 10%), and the static one typically 7% (15, many measured at room temperature, whose mean errors reached 21%)."}, "notes": ["The indices and the reflectance, at normal incidence, hold well below the gap and above the vibrations, and the polarisability is by Clausius and Mossotti's relation. A single permittivity is a mean over directions, and the single index and the reflectance follow from the mean electronic permittivity. The principal indices are listed lowest first, and the birefringence is their spread.", "Tensors have x along a and y in the plane of a and b, and a Born tensor is that of the atom at its site's listed position, with a row for each direction of the field.", "The listed frequencies are harmonic, at Γ and transverse, with each degenerate set given once. Stability away from Γ wasn't calculated.", "The remaining notes are on the crystal's structure and ground state.", "The gap in r²SCAN is typically 20 to 30% too narrow, by our tests.", "r²SCAN can choose the wrong magnetic order, or give one to a crystal that really has none."], "caution": "Some of these results are doubtful; see the notes after them.", "values": {"static_permittivity": 14.1, "electronic_permittivity": 5.05, "ionic_permittivity": 9.03, "refractive_index": 2.25, "principal_refractive_indices": [2.245, 2.245, 2.252], "birefringence": 0.006, "reflectance_below_the_gap": 0.148, "electronic_polarisability_Å3_per_formula_unit": 12.4, "static_permittivity_tensor": [[13.8, 0, 0], [0, 13.8, 0], [0, 0, 14.7]], "electronic_permittivity_tensor": [[5.04, 0, 0], [0, 5.04, 0], [0, 0, 5.07]], "born_charges_e": [{"site": "Gd", "mean": 3.92, "tensor": [[3.78, 0, 0], [0, 3.78, 0], [0, 0, 4.19]]}, {"site": "O", "mean": -2.82, "tensor": [[-2.72, 0, 0], [0, -2.72, 0], [0, 0, -3.0]]}, {"site": "Se", "mean": -2.2, "tensor": [[-2.11, 0, 0], [0, -2.11, 0], [0, 0, -2.39]]}], "infrared_active_frequencies_cm-1": [134, 170, 331, 411], "permittivity_that_each_adds": [2.33, 2.03, 3.48, 1.18], "other_optical_frequencies_cm-1": [103, 191, 399, 440], "highest_polar_longitudinal_frequency_cm-1": 551}, "structure": {"cell": {"a": 3.891, "c": 6.878}, "sites": [["Gd", "2d", "1/3", "2/3", 0.2898], ["O", "2d", "1/3", "2/3", 0.6251], ["Se", "1a", 0, 0, 0]], "relaxed_in": "r²SCAN", "starting_structure": "a measured one from the Crystallography Open Database"}, "ground_state": {"method": "r²SCAN", "program": "dft", "energy_above_hull_meV_per_atom": 0, "magnetic_order": "antiferromagnetic"}, "notes_on_the_results": {"notes": ["Those differ slightly, which adds to the error of any difference between the runs, and can by itself fail a check.", "Perturbation theory here doesn't take r²SCAN with spin, so the electronic permittivity is HSE06's, on the same structure. The field's k-mesh was a little too coarse. So HSE06's response is corrected by half of the change that PBEsol shows from that mesh to a converged one, since HSE06's electronic permittivity changed by about that share in our tests. Uncorrected, the mean electronic permittivity is 4.97.", "Of the 9.03 that the ions add to the mean permittivity, 3.48 comes from the vibration at 331 cm⁻¹ (kinetic energy 92% O), 2.33 from that at 134 cm⁻¹ (81% Se and 19% Gd) and 2.03 from that at 170 cm⁻¹ (77% Se and 22% Gd). The polar vibrations' mean frequency, weighted by what each adds and taken over inverse squares, is 194 cm⁻¹.", "The lowest optical vibration's kinetic energy is 98% Gd, and the highest one's 99% O.", "The structure's symmetry forbids piezoelectricity.", "For comparison, the crystal was relaxed again and calculated wholly in PBEsol. Its volume there is 3.0% smaller. Its gap on the k-mesh is then 1.63 eV. That gives a mean electronic permittivity of 6.24 and a static one of 15.4, with the lowest vibration at 103 cm⁻¹. That relaxation, and any run in PBEsol with phonons or Berry phases, count in this record's times, but not in its values.", "The remaining notes are on the crystal's structure and ground state.", "Learned potentials relaxed some other structures of this formula and put them higher, and DFT didn't calculate them, so one may still be lower."]}, "run_times": {"this_property": ["r²SCAN finite-difference Γ-point phonons with their ground state (10 atoms, 80 k-points, spin-polarised): 1.8 min on 16 vCPUs (AMD EPYC).", "r²SCAN single point with Berry-phase polarisation, 11 runs (10 atoms, 320 k-points, spin-polarised): 13 to 61 s each on 16 vCPUs, summing to 6.7 min.", "HSE06 single point (10 atoms, 24 k-points, spin-polarised): 16 s on 16 vCPUs (AMD EPYC).", "HSE06 DFPT permittivity and Born charges with their ground state (10 atoms, 24 k-points, spin-polarised): 18 min on 16 vCPUs (AMD EPYC).", "PBEsol single point, 3 runs (10 atoms, spin-polarised): from 9 s (48 k-points) to 26 s (240 k-points) on 4 vCPUs, summing to 59 s.", "PBEsol single point with band energies, 2 runs (10 atoms, 240 k-points, bands at 104 k-points, spin-polarised): 13 to 15 s each on 16 vCPUs (AMD EPYC).", "PBEsol single point with band energies, 2 runs (10 atoms, 240 k-points, bands at 10 k-points, spin-polarised): 21 to 41 s each on 4 vCPUs.", "PBEsol DFPT permittivity and Born charges with their ground state (10 atoms, 24 k-points, spin-polarised): 67 s on 16 vCPUs (Intel Xeon).", "PBEsol DFPT permittivity and Born charges with their ground state (10 atoms, 80 k-points, further k-points of its own for the field's response, spin-polarised): 42 s on 16 vCPUs (AMD EPYC).", "PBEsol relaxation (10 atoms, 48 k-points, spin-polarised, 6 steps): 17 s on 4 vCPUs (AMD EPYC).", "PBEsol DFPT Γ-point phonons, permittivity and Born charges with their ground state (10 atoms, 80 k-points, further k-points of its own for the field's response, spin-polarised): 44 s on 16 vCPUs (AMD EPYC).", "Together these used 8.2 vCPU-hours."]}}